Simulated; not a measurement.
{"formula": "Bi2O3", "space_group": "P2_1/c", "property": "point defect", "of": {"defect": "O vacancy", "site": ["O", "4e", 0.2163, 0.5614, 0.5748]}, "method": {"name": "HSE06 supercell at one k-point, with the atoms held where r²SCAN left them after a search in PBEsol, and corrected for its size", "program": "VASP 6.6.1, with our DFT code for the band gap and the permittivities, and pydefect 0.10.1 for the correction", "known_error": "Seven anion vacancies' levels were 0.5 eV from measured ones on average."}, "notes": ["Only the nearest neighbours are listed, so longer bonds may be left out.", "In such a compound of Bi, HSE06's gap may be too wide as well as too narrow, and the levels' depths err with it.", "The remaining notes are on the crystal's structure and ground state.", "With spin–orbit coupling a gap in r²SCAN is usually too narrow, so it needn't be nearer the real one than the gap without."], "caution": "The crystal's structure or ground state is in some doubt; see the notes after the results.", "values": {"host_band_gap_eV": 3.34, "stable_charges": [2, 0, -2], "transition_levels": [{"charges": "+2/0", "above_valence_band_eV": 2.12, "below_conduction_band_eV": 1.22}, {"charges": "0/-2", "above_valence_band_eV": 2.58, "below_conduction_band_eV": 0.75}]}, "structure": {"cell": {"a": 9.309, "b": 7.342, "c": 10.114, "beta": 102.54}, "sites": [["Bi", "4e", 0.073, 0.1275, 0.1643], ["Bi", "4e", 0.2103, 0.5943, 0.0732], ["Bi", "4e", 0.2909, 0.1152, 0.9335], ["Bi", "4e", 0.4149, 0.5958, 0.8189], ["O", "4e", 0.0712, 0.1324, 0.825], ["O", "4e", 0.2163, 0.5614, 0.5748], ["O", "4e", 0.2217, 0.0466, 0.3434], ["O", "4e", 0.2683, 0.1966, 0.6136], ["O", "4e", 0.3068, 0.6419, 0.2838], ["O", "4e", 0.4187, 0.6481, 0.0304]], "relaxed_in": "r²SCAN", "starting_structure": "a calculated one from the Materials Project"}, "ground_state": {"method": "r²SCAN", "program": "our DFT code", "energy_above_hull_meV_per_atom": 10, "magnetic_order": "none"}, "notes_on_the_results": {"notes": ["Charges from +2 to −2 were calculated, in a supercell of 80 atoms whose images lie 11.9 Å apart. There, at one mean-value k-point, away from Γ, VASP relaxed 16 defect structures with PBEsol, and then, with r²SCAN, the best at each charge that the defect held. A relaxation stops, often at its first step in the second functional, once it is predicted to gain under 4 meV more in the first or 8 meV in the second, and that gain is counted. One that runs out of steps may have up to 50 meV left. The size correction (after Kumagai and Oba) uses a static permittivity of 22 to 86 by axis. Of three sites it is on the one that is lowest at a charge of +2, by 0.18 and 0.23 eV in PBEsol. Its other charges were started only there, and on another site its levels may differ. Of the six sites that O has, only three were calculated.", "VASP then ran HSE06 on five of the defect's structures and on the perfect cell, with the atoms held. Those are the states that were stable in r²SCAN or might become so, and the hybrid hasn't tested any other charge. The valence-band top is the perfect cell's highest level, moved by r²SCAN's step from its k-point to the true top, and the gap of 3.3 eV is HSE06's by our DFT code. These values leave out spin–orbit coupling, which narrows the ground state's gap by 0.24 eV.", "As the Fermi level rises through the gap, the defect's charge goes from +2 to 0, then −2. (+2/0) lies 2.12 eV above the valence-band top and 1.22 eV below the conduction-band bottom. It takes more than one electron at once (negative U), and there the charge +1 lies 0.27 eV higher. (0/−2) lies 2.58 eV above the valence-band top and 0.75 eV below the conduction-band bottom. It takes more than one electron at once (negative U), and there the charge −1 lies 0.37 eV higher.", "Counting from the valence-band top, the study from r²SCAN's energies, in the same gap, has (+2/0) at 2.11 eV; (0/−2) at 2.54 eV.", "At a charge of +2, its 3 nearest Bi (at first 2.15 to 2.53 Å away) move by 0.2 to 0.5 Å outwards. At a charge of 0, its 3 nearest Bi (at first 2.15 to 2.53 Å away) move by up to 0.1 Å outwards and 0.3 Å inwards. At a charge of −2, one O atom nearby moves 1.6 Å away from the site, and then has 3 Bi at 2.13 to 2.48 Å.", "The remaining notes are on the crystal's structure and ground state.", "The crystal lies 10 meV per atom above another structure of this formula, a measured one (COD 1526458) in space group P2_1/c too but with its atoms arranged differently.", "The ground state's band edges weren't searched for again with spin–orbit coupling, so its gap with that may be too wide.", "Without spin–orbit coupling, a wide gap in r²SCAN of an oxide of Bi is typically within about 10% of the measured edge of absorption."]}, "run_times": {"this_property": ["Our DFT code, r²SCAN single point, 2 runs (40 atoms): 8 s (18 k-points) and 15 s (60 k-points) on 16 vCPUs (AMD EPYC).", "Our DFT code, HSE06 single point with band energies (40 atoms, 18 k-points, bands at 3 k-points): 5.5 min on 32 vCPUs (AMD EPYC).", "Our DFT code, r²SCAN single point with band energies (40 atoms, 36 k-points, bands at 4 k-points): 13 s on 16 vCPUs (AMD EPYC).", "Our DFT code, r²SCAN DFPT Γ-point phonons, permittivity and Born charges with their ground state (40 atoms, 24 k-points, further k-points of its own for the field's response): 4.1 min on 16 vCPUs (AMD EPYC).", "Our DFT code, r²SCAN DFPT Γ-point phonons with their ground state (40 atoms, 90 k-points): 15 min on 16 vCPUs (AMD EPYC).", "pydefect, finite-size charge corrections, 20 runs: 2 to 3 s each on 4 vCPUs (AMD EPYC), summing to 46 s.", "Its runs, timed or not, include those on the perfect crystal, and the semilocal search for the defect's structures."]}}